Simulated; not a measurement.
{"step": "the O vacancy + H₂ → 2 H on its cations", "site": "a vacancy of O", "place": "2.7 Å into the amorphous InGaZn₄O₇ from interface 1, amorphous InGaZn₄O₇ under amorphous HfO₂", "stack": "amorphous HfO₂ on amorphous InGaZn₄O₇", "series": ["the reactions of one O vacancy (at O84, a vacancy of O) in a stack of amorphous HfO₂ on amorphous InGaZn₄O₇, by the reagent", "the step the O vacancy + H₂ → 2 H on its cations, at the O vacancy of amorphous InGaZn₄O₇ in a stack of amorphous HfO₂ on amorphous InGaZn₄O₇, by its depth at interface 1, amorphous InGaZn₄O₇ under amorphous HfO₂"], "model": "The clean cell has 263 atoms and is 11.0 × 11.0 Å in the plane. It repeats 14 Å of amorphous InGaZn₄O₇ and 12 Å of amorphous HfO₂, with no vacuum. The periodic stack has 14 Å of amorphous InGaZn₄O₇ and 12 Å of amorphous HfO₂, with two abrupt interfaces and no hydrogen. Both glasses were melted and quenched together, with walls to keep their cations from mixing, on the learned potential NEP89, and then annealed on the learned potential PET-MAD, while a restraint kept the layers from polarising along the normal. This one was chosen from 10 that r²SCAN relaxed, by their energies, gaps, built-in fields and odd coordinations. r²SCAN aged it by keeping whichever of 560 local disturbances lowered it, and relaxed its atoms and its period at a fixed area. It is one model of many possible local structures.", "method": "Plane-wave PAW DFT in our DFT code, with waves that fade out about a cutoff of 510 eV and end at 561, the one k-point (¼, ¼, ¼) and 0.01 eV of Gaussian smearing. A model of springs sketched routes for this step, with its possible partners and the sides from which they meet. A learned potential followed those, and proposed 4 routes. The meta-GGA r²SCAN took a single point at each one's top, and relaxed the ends of each, with all atoms free in a fixed lattice. It ran a climbing-image nudged elastic band of five inner images on 3 of them, and the one with about the lowest top is given, with a preference for the named bonds and for low ends. The screened hybrid HSE06 then relaxed that route's ends and band again. The values in the double range-separated hybrid HISS are single points on HSE06's structures. The values in r²SCAN+rVV10 and the GGA RPBE are single points on r²SCAN's structures. The periodic images of each stage's fitted dipole are removed by this study's own model of layered dielectrics. Every functional's start, top and end were solved with a search for lower electronic states. This is one step at one site of one model, and another mechanism can be lower. The energies have no vibrations, tunnelling or temperature.", "known_errors": "Against 10 measured activation energies of H₂'s reaction with dangling bonds and of the H's loss, with zero-point terms, HSE06 was 0.35 eV off on average (16% of their size). That missed our marks, but beat predicting no change between like cases. The others' mean misses were: HISS 0.36 eV (17%), r²SCAN 0.39 eV (18%). At the Si and Ge of a channel, its barriers counted from H₂ in the gas were on average 0.33 eV too low (21%), and its energies to free an H atom 0.48 eV too high (18%). Some of the measured barriers count from H₂ dissolved in the oxide, which could move that first error by 0.1 eV (6%) either way. Those are all in Si, SiGe, SiC or SiO₂, and no other material's, passivant's or step's energy was checked. In 162 cases drawn at random, a wider search from another seed found a top over 0.1 eV lower in r²SCAN for 11, by up to 1.05 eV (65% of its barrier). In 124 cases, VASP's r²SCAN barrier on the same structures differed by 0.01 eV on average (0.9%). A site alone was relaxed once from the clean stack's structure, with no search for lower forms. ", "notes": ["In HSE06 and r²SCAN an atom over 5 Å away moves by over 0.4 Å between the ends, so the energies may include a change in the stack itself.", "The two paths differ in whether In21–O137, Zn49–O100 and Zn59–O122 change, so some of the functionals' spread may come from that.", "In HSE06, HISS, r²SCAN, r²SCAN+rVV10 and RPBE the start has two electrons in the stack's own bands, or on atoms further from the site. Its energy then may depend on this thin cell, so no barrier or reaction energy uses it.", "In r²SCAN and r²SCAN+rVV10 the top is lower with more unpaired spins than the path had, and has that state's energy, without a relaxation of its own."], "conventions": "The reaction energy is the end's less the start's. Each is this route's own local minimum, with the reactants or the products side by side, and their lowest form can lie well under it. Atoms keep their numbers in the clean stack, but for added ones and the site's own H, which follow those, and z runs across the layers. Each near atom is given in one periodic image, so a bond may cross the cell's edge. An IAO charge is an atom's charge in our DFT code's intrinsic atomic orbitals.", "bonds_in_HSE06": {"broken": ["Ga7–O123", "In21–O137", "Zn24–O78", "Zn24–O230", "Zn28–O92", "Zn29–O122", "Zn35–O98", "Zn49–O100", "Zn50–O217", "Zn53–O190", "H264–H265"], "formed": ["Ga7–H264", "Ga9–O241", "In21–O123", "Zn24–O236", "Zn24–H264", "Zn28–O230", "Zn31–H265", "Zn32–O92", "Zn35–H265", "Zn36–O190", "Zn50–O98", "Zn53–O92", "Zn59–O122", "Hf169–O217"]}, "reverse_barrier_eV": {"HSE06": 1.38, "HISS": 1.75, "r²SCAN": 1.16, "r²SCAN+rVV10": 1.12, "RPBE": 0.83}, "eV over the neutral site alone and H₂ in the gas": {"top": {"HSE06": 2.06, "HISS": 2.12, "r²SCAN": 1.82, "r²SCAN+rVV10": 1.69, "RPBE": 2.35}, "end": {"HSE06": 0.68, "HISS": 0.37, "r²SCAN": 0.66, "r²SCAN+rVV10": 0.57, "RPBE": 1.51}}, "paths": {"HSE06": {"distance_along_it_angstrom": [0.0, 1.45, 2.68, 4.09, 5.25, 6.49, 7.77], "uncorrected_energy_eV": [0.0, 0.34, 0.41, 0.66, 1.07, -0.09, -0.31], "lengths_angstrom": {"Ga7–O123": [1.92, 1.95, 1.94, 1.93, 1.97, 2.73, 3.2], "Ga7–H264": [3.17, 2.97, 2.86, 2.41, 2.38, 1.62, 1.6], "Ga9–O241": [2.61, 2.46, 2.43, 2.35, 2.25, 2.24, 2.15], "In21–O123": [2.93, 2.77, 2.77, 2.74, 2.77, 2.46, 2.21], "In21–O137": [2.11, 2.14, 2.14, 2.16, 2.15, 2.32, 2.69], "Zn24–O78": [2.17, 2.24, 2.32, 2.65, 2.62, 2.58, 2.54], "Zn24–O230": [1.98, 2.52, 2.75, 3.02, 2.94, 3.0, 2.84], "Zn24–O236": [2.94, 2.08, 2.02, 1.94, 1.98, 2.01, 2.01], "Zn24–H264": [2.29, 2.29, 2.03, 2.01, 1.68, 1.66, 1.78], "Zn28–O92": [1.98, 3.05, 3.13, 3.25, 3.24, 3.21, 3.25], "Zn28–O230": [3.01, 2.15, 2.09, 2.06, 2.06, 1.99, 1.98], "Zn29–O122": [2.09, 2.26, 2.32, 3.19, 3.26, 3.25, 3.29], "Zn31–H265": [2.29, 2.15, 2.54, 2.55, 1.91, 1.62, 1.63], "Zn32–O92": [2.75, 2.25, 2.22, 2.14, 2.14, 2.15, 2.12], "Zn35–O98": [2.13, 2.15, 2.17, 2.26, 2.96, 2.81, 2.84], "Zn35–H264": [2.44, 2.46, 2.88, 3.3, 2.8, 2.97, 2.69], "Zn35–H265": [2.59, 2.57, 2.61, 2.59, 1.97, 1.59, 1.6], "Zn36–O190": [3.03, 2.57, 2.5, 2.37, 2.35, 2.32, 2.27], "Zn49–O100": [2.27, 2.28, 2.26, 2.3, 2.33, 2.35, 2.65], "Zn50–O98": [2.55, 2.52, 2.49, 2.2, 2.13, 2.11, 2.08], "Zn50–O217": [2.05, 2.04, 2.17, 2.83, 3.0, 3.03, 3.08], "Zn53–O92": [2.5, 2.02, 2.0, 1.98, 1.99, 1.98, 1.98], "Zn53–O190": [2.03, 2.51, 2.63, 2.85, 2.97, 2.96, 2.99], "Zn59–O122": [3.3, 3.18, 3.18, 2.44, 2.32, 2.31, 2.3], "Hf169–O217": [2.86, 2.89, 2.72, 2.28, 2.25, 2.26, 2.23], "H264–H265": [0.76, 0.76, 0.76, 0.75, 0.93, 1.78, 1.9]}}, "r²SCAN": {"distance_along_it_angstrom": [0.0, 1.08, 1.93, 2.89, 4.19, 5.44, 7.1], "uncorrected_energy_eV": [0.0, 0.02, 0.13, 0.23, 0.4, 1.07, -0.09], "lengths_angstrom": {"Ga7–O123": [1.93, 1.93, 1.93, 1.95, 1.95, 1.99, 3.12], "Ga7–H264": [3.13, 3.31, 2.79, 2.95, 2.81, 2.36, 1.58], "Ga9–O241": [2.59, 2.6, 2.6, 2.52, 2.38, 2.33, 2.26], "In21–O123": [2.92, 2.92, 2.93, 2.8, 2.69, 2.7, 2.29], "Zn24–O78": [2.16, 2.16, 2.17, 2.17, 2.32, 2.51, 2.48], "Zn24–O230": [1.98, 1.98, 1.99, 2.12, 2.68, 2.76, 2.87], "Zn24–O236": [2.89, 2.9, 2.86, 2.41, 2.01, 2.03, 2.01], "Zn24–H264": [2.28, 2.15, 2.17, 2.26, 2.14, 1.67, 1.73], "Zn28–O92": [1.98, 1.98, 1.99, 2.53, 3.11, 3.14, 3.17], "Zn28–O230": [2.99, 3.0, 3.0, 2.57, 2.13, 2.09, 2.0], "Zn29–O122": [2.09, 2.08, 2.09, 2.19, 2.24, 2.36, 2.46], "Zn31–H265": [2.28, 2.47, 2.55, 2.22, 2.16, 1.8, 1.62], "Zn32–O92": [2.71, 2.71, 2.71, 2.36, 2.21, 2.19, 2.17], "Zn35–O98": [2.14, 2.14, 2.15, 2.15, 2.29, 2.92, 2.83], "Zn35–H264": [2.45, 2.72, 2.81, 2.48, 2.53, 2.7, 2.7], "Zn35–H265": [2.6, 2.49, 2.47, 2.55, 2.62, 1.84, 1.58], "Zn36–O190": [3.02, 3.02, 3.01, 2.76, 2.45, 2.35, 2.28], "Zn50–O98": [2.54, 2.53, 2.53, 2.52, 2.18, 2.11, 2.1], "Zn50–O217": [2.06, 2.06, 2.06, 2.05, 2.81, 2.99, 3.02], "Zn53–O92": [2.47, 2.48, 2.46, 2.13, 2.01, 2.0, 2.0], "Zn53–O190": [2.03, 2.03, 2.03, 2.24, 2.8, 2.95, 2.96], "Hf169–O217": [2.86, 2.86, 2.85, 2.86, 2.3, 2.26, 2.25], "H264–H265": [0.76, 0.76, 0.75, 0.76, 0.76, 0.99, 1.83]}}}, "hydrogen's_vibrations_in_r²SCAN": {"moving_atoms_with_all_others_held": ["H264", "H265"], "harmonic_modes_per_cm": {"start": [329, 438, 526, 589, 756, 4109], "top": ["249i", 531, 751, 999, 1119, 1289], "end": [591, 734, 1070, 1230, 1873, 1894], "H₂ in the gas": [4437]}, "zero_point_energy_to_add_eV": {"barrier": {"H": -0.128, "D": -0.09}, "top_over_H₂_in_the_gas": {"H": 0.02, "D": 0.01}, "reverse_barrier": {"H": -0.168, "D": -0.119}, "reaction_energy": {"H": 0.04, "D": 0.028}}}, "rates": {"about": "Estimates as (kT/h) exp(−barrier/kT), with any zero-point term above, and with no entropy or tunnelling. They are for atoms that already lie as at that end, so the supply of a reactant isn't in them. A barrier under 0.15 eV has none, nor has a path with no top between its ends, or an end that is held or that lies over a dip. The isotope ratio is from the harmonic partition functions of the modes above. An error of 0.1 eV is a factor of 18 at 125 °C, and of 6 at 400 °C.", "reverse at 125 °C": {"log10_per_second": {"HSE06": -2.4, "HISS": -7.1, "r²SCAN": 0.4, "r²SCAN+rVV10": 0.9, "RPBE": 4.5}, "spread_in_decades": 11.6, "rate_over_that_with_D_for_every_moving_H": 4.0}, "reverse at 400 °C": {"log10_per_second": {"HSE06": 4.1, "HISS": 1.3, "r²SCAN": 5.7, "r²SCAN+rVV10": 6.0, "RPBE": 8.2}, "spread_in_decades": 6.9, "rate_over_that_with_D_for_every_moving_H": 2.2}}, "electrons_in_HSE06": {"gap of amorphous InGaZn₄O₇, eV": 2.47, "start": {"iao_charges": {"H264": -0.02, "H265": 0.0, "Ga7": 0.98, "Zn35": 1.48, "Zn24": 1.49, "Zn31": 1.45}}, "top": {"iao_charges": {"H264": -0.24, "H265": -0.17, "Ga7": 1.01, "Zn35": 1.22, "Zn24": 1.46, "Zn31": 1.17}, "localised orbitals over the valence edge of amorphous InGaZn₄O₇": [{"eV": 2.61, "spin": "both", "filling": 1.0, "largest_shares": {"Zn31": 0.14, "Zn35": 0.12, "H264": 0.12, "H265": 0.11}}]}, "end": {"iao_charges": {"H264": -0.28, "H265": -0.58, "Ga7": 0.81, "Zn35": 1.44, "Zn24": 1.5, "Zn31": 1.44}, "localised orbitals over the valence edge of amorphous InGaZn₄O₇": [{"eV": 0.56, "spin": "both", "filling": 1.0, "largest_shares": {"H265": 0.24, "O201": 0.11, "H264": 0.1, "Zn35": 0.07}}]}}, "ends_in_HSE06": {"start": [{"atom": "H264", "bonds_angstrom": {"H265": 0.761}}, {"atom": "H265", "bonds_angstrom": {"H264": 0.761}}, {"atom": "Ga7", "bonds_angstrom": {"O118": 1.814, "O230": 1.829, "O101": 1.885, "O123": 1.923}, "bond_angles_degrees": [97.6, 104.1, 109.0, 111.2, 115.5, 119.0]}, {"atom": "Zn35", "bonds_angstrom": {"O220": 1.874, "O104": 1.913, "O76": 2.006, "O98": 2.13}, "bond_angles_degrees": [82.0, 82.3, 114.3, 118.3, 123.1, 124.4]}, {"atom": "Zn24", "bonds_angstrom": {"O129": 1.972, "O230": 1.977, "O68": 2.009, "O78": 2.168}, "bond_angles_degrees": [88.0, 97.0, 97.5, 102.7, 105.4, 154.1]}, {"atom": "Zn31", "bonds_angstrom": {"O95": 1.912, "O101": 1.926, "O201": 1.965}, "bond_angles_degrees": [108.8, 118.2, 121.9]}], "end": [{"atom": "H264", "bonds_angstrom": {"Ga7": 1.598, "Zn24": 1.778}, "bond_angles_degrees": [120.1]}, {"atom": "H265", "bonds_angstrom": {"Zn35": 1.598, "Zn31": 1.627}, "bond_angles_degrees": [116.9]}, {"atom": "Ga7", "bonds_angstrom": {"H264": 1.598, "O230": 1.822, "O118": 1.826, "O101": 1.894}, "bond_angles_degrees": [91.7, 108.3, 109.2, 110.4, 112.6, 122.4]}, {"atom": "Zn35", "bonds_angstrom": {"H265": 1.598, "O220": 1.903, "O76": 1.973, "O104": 2.034}, "bond_angles_degrees": [93.6, 98.0, 106.4, 115.3, 115.7, 123.8]}, {"atom": "Zn24", "bonds_angstrom": {"H264": 1.778, "O129": 1.976, "O236": 2.012, "O68": 2.118}, "bond_angles_degrees": [75.2, 96.2, 113.9, 114.5, 115.5, 128.8]}, {"atom": "Zn31", "bonds_angstrom": {"H265": 1.627, "O95": 1.972, "O101": 1.979, "O201": 2.02}, "bond_angles_degrees": [78.0, 103.5, 110.5, 112.4, 118.6, 129.9]}]}, "near_atoms_in_HSE06_angstrom": {"start": {"H265": [-0.09, -0.32, 0.69], "H264": [0.2, -0.37, -0.01], "Zn31": [-2.13, -0.36, -0.35], "Zn35": [0.18, -2.8, 0.0], "Zn24": [1.18, 1.51, 0.87], "O76": [0.27, -1.83, -1.75], "O101": [-1.97, 1.46, -0.94], "Ga7": [-0.47, 2.11, -1.88], "O236": [0.36, -0.44, 2.92], "O201": [-2.18, -0.39, 1.61], "O68": [2.6, 0.24, 0.25], "O230": [0.86, 2.62, -0.73], "O78": [-0.63, 2.04, 1.95], "O220": [1.59, -2.82, 1.23], "Zn39": [1.15, -0.58, -2.98], "O118": [0.26, 1.09, -3.2], "O104": [-1.59, -3.11, 0.64], "Zn34": [-2.0, 2.73, 0.69], "Zn36": [3.01, -1.66, 0.47], "O95": [-3.19, -1.56, -1.4], "Ga6": [-2.15, -2.19, 2.19], "O129": [2.12, 2.88, 1.93], "Zn62": [-2.34, -3.34, -1.28], "Ga11": [0.69, -3.47, -2.48], "Zn28": [3.24, 3.8, 0.69], "Zn26": [0.35, 3.62, 2.6], "O240": [-1.48, 4.29, -0.38], "Zn29": [4.02, 0.64, 1.77], "O98": [-0.32, -4.44, -1.27], "O123": [-1.18, 3.5, -3.0], "In21": [0.68, 4.7, -1.07], "Zn33": [-4.99, -1.19, -0.45], "In19": [-1.06, 1.83, -4.7], "O122": [4.44, 2.15, 0.38], "Zn50": [-1.71, -5.15, 0.74], "O190": [4.74, -3.86, 1.66], "O137": [2.18, 5.4, 0.23], "O100": [1.7, 4.63, -2.97], "Zn53": [-4.39, -4.47, 1.19], "Ga9": [-5.1, 3.3, 0.61], "Hf169": [-3.99, 3.22, 3.81], "O217": [-3.1, 5.41, 2.19], "Zn49": [-0.15, 4.87, -4.25], "Zn59": [5.15, 3.81, -2.38], "O241": [5.09, 3.76, 3.05], "O92": [4.92, 4.83, 0.51], "Zn32": [4.64, -5.26, 3.08]}, "top, those over 0.1 Å from the start": {"H265": [0.0, 0.0, 0.0], "H264": [0.49, 0.79, -0.06], "Zn31": [-1.84, -0.4, -0.33], "Zn35": [0.01, -1.97, 0.07], "Zn24": [1.29, 0.97, 1.41], "O76": [0.45, -1.81, -1.87], "Ga7": [-0.4, 2.18, -1.77], "O236": [0.48, -0.19, 2.8], "O201": [-2.27, -0.42, 1.75], "O68": [2.96, 0.2, 0.37], "O230": [1.07, 2.81, -0.87], "O78": [-0.94, 2.15, 2.11], "O220": [1.45, -2.66, 1.17], "Zn39": [1.18, -0.52, -3.06], "Zn34": [-2.17, 2.79, 0.72], "Zn36": [3.14, -1.82, 0.58], "Ga6": [-2.24, -2.24, 2.12], "O129": [2.0, 2.69, 1.95], "Zn62": [-2.31, -3.24, -1.28], "Ga11": [0.76, -3.48, -2.39], "Zn28": [2.62, 3.44, 0.32], "Zn29": [4.07, 0.41, 2.03], "O98": [-0.37, -4.52, -1.38], "O123": [-1.11, 3.58, -2.97], "In21": [0.77, 4.78, -1.32], "O122": [4.3, 2.74, -0.23], "Zn50": [-1.18, -5.05, 0.51], "O190": [4.21, -3.6, 1.67], "O100": [1.84, 4.63, -3.13], "Zn53": [-4.07, -4.71, 1.18], "Ga9": [-5.26, 3.46, 0.74], "Hf169": [-3.96, 3.29, 3.71], "O217": [-3.27, 5.03, 2.46], "Zn59": [5.12, 3.71, -2.18], "O241": [5.03, 3.61, 2.86], "O92": [5.28, 5.24, 0.82], "Zn32": [4.59, -5.29, 2.79]}, "end, those over 0.1 Å from the start": {"H265": [-0.54, -0.73, 0.39], "H264": [0.74, 0.43, -0.39], "Zn31": [-2.02, -0.43, -0.2], "Zn35": [0.11, -2.15, 0.04], "Zn24": [1.23, 0.9, 1.26], "O76": [0.31, -1.88, -1.9], "O101": [-1.89, 1.42, -0.88], "Ga7": [-0.04, 1.47, -1.32], "O236": [0.49, -0.25, 2.74], "O201": [-2.37, -0.49, 1.79], "O68": [2.99, 0.14, 0.36], "O230": [1.05, 2.83, -0.81], "O78": [-0.9, 2.07, 2.0], "O220": [1.52, -2.72, 1.18], "Zn39": [1.19, -0.6, -3.08], "O118": [0.27, 1.11, -3.08], "Zn34": [-2.18, 2.8, 0.69], "Zn36": [3.22, -1.87, 0.61], "Ga6": [-2.24, -2.32, 2.13], "O129": [2.01, 2.6, 1.88], "Ga11": [0.77, -3.55, -2.38], "Zn28": [2.56, 3.54, 0.26], "Zn26": [0.3, 3.5, 2.5], "Zn29": [4.03, 0.38, 2.03], "O98": [-0.39, -4.55, -1.39], "O123": [-1.15, 3.87, -3.11], "In21": [0.36, 4.52, -1.64], "In19": [-1.02, 2.0, -4.49], "O122": [4.27, 2.76, -0.23], "Zn50": [-1.08, -5.07, 0.51], "O190": [4.25, -3.6, 1.66], "O100": [1.9, 4.61, -3.07], "Zn53": [-4.05, -4.76, 1.16], "Ga9": [-5.29, 3.43, 0.77], "Hf169": [-3.93, 3.28, 3.7], "O217": [-3.25, 5.01, 2.48], "Zn49": [-0.3, 5.02, -4.49], "Zn59": [5.1, 3.7, -2.15], "O241": [5.06, 3.56, 2.82], "O92": [5.29, 5.22, 0.82], "Zn32": [4.61, -5.3, 2.77]}}, "other_routes_in_r²SCAN": ["Its top lies 0.06 eV over the given one's.", "Its top lies 0.10 eV over the given one's."], "run_times": ["r²SCAN relaxation in our DFT code (263 atoms): 108 s on 16 vCPUs (AMD EPYC).", "r²SCAN single point with a search for lower states in our DFT code, 6 runs (262 to 264 atoms): 173 to 1,476 s each on 32 vCPUs (AMD EPYC).", "sketches of the reaction's routes from a model of springs: 6 s on 2 vCPUs (AMD EPYC).", "searches for saddles and their ends with a learned potential, and not DFT (264 atoms): 84 s on one shared H100.", "r²SCAN single point in our DFT code, 4 runs (264 atoms): 87 to 113 s each on 16 vCPUs (AMD EPYC).", "r²SCAN relaxation of a reaction's end in our DFT code, 9 runs (262 to 264 atoms): 200 to 492 s each on 16 vCPUs (AMD EPYC).", "r²SCAN elastic band in our DFT code, 3 runs (264 atoms): 970 to 1,662 s each on 32 vCPUs (AMD EPYC).", "HSE06 relaxation in our DFT code (263 atoms): 42 s on one H200.", "HSE06 single point with a search for lower states in our DFT code (263 atoms): 1,211 s on 32 vCPUs (AMD EPYC).", "HSE06 relaxation of a reaction's end in our DFT code, 3 runs (262 to 264 atoms): 30 to 38 s each on one H200.", "HSE06 elastic band in our DFT code (264 atoms): 281 s on one H100.", "HSE06 single point with a search for lower states in our DFT code, 5 runs (262 to 264 atoms): 61 to 88 s each on one H200.", "HISS single point with a search for lower states in our DFT code, 5 runs (262 to 264 atoms): 79 to 108 s each on one H200.", "HISS single point with a search for lower states in our DFT code (263 atoms): 1,617 s on 32 vCPUs (AMD EPYC).", "RPBE single point with a search for lower states in our DFT code, 6 runs (262 to 264 atoms): 125 to 449 s each on 32 vCPUs (AMD EPYC, Intel Xeon).", "r²SCAN+rVV10 single point with a search for lower states in our DFT code, 6 runs (262 to 264 atoms): 150 to 1,189 s each on 32 vCPUs (AMD EPYC, Intel Xeon).", "r²SCAN displacements of hydrogen in our DFT code, 3 runs (264 atoms): 714 to 848 s each on 16 vCPUs (AMD EPYC)."]}